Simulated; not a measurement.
{"formula": "La2RhIr", "space_group": "P2_1/m", "property": "optical response and colour of a metal", "method": {"name": "r²SCAN", "program": "dft", "known_error": "In our tests on 21 metals, its reflectance near 633 nm missed the measured one by 4 percentage points in the median, but by 19 to 28 in copper, TiN and AuAl₂, and in an earlier test by 38 in VN."}, "notes": ["The spectrum is that of independent particles, without local fields or spin–orbit coupling. The free electrons' damping isn't calculated, but taken as 0.1 eV. The transitions between bands are smeared by 0.1 eV, and their lifetimes, which would smooth peaks and dips, are left out.", "A reflectance is a flat surface's at normal incidence, and the colour is that of its mirror reflection in daylight. They and ε are means over polarisations. The film is free-standing and has that mean ε, and the sunlight is AM1.5G. The sphere is far smaller than the wavelength, and a value for a range is a mean over photon energy.", "r²SCAN misplaces the f levels of La, so the transitions from or to them are unreliable.", "The lowest plasmon is taken as the first energy at which ε₁ rises through zero with an ε₂ under 2, or under 5 if that zero is sharp. The strongest peak of energy loss can lie far higher. Over 8 eV ε₁ often grazes zero, so the plasmon can be many eV wide, and another zero could have counted. Its energy hasn't been tested against measurement."], "values": {"unscreened_plasma_energy_of_free_electrons_eV": 2.71, "least_unscreened_plasma_energy_over_polarisations_eV": 2.31, "polarisation_of_plasmon_and_onset": "in the direction in which the crystal conducts best", "lowest_plasmon_eV": 10.73, "interband_onset_eV": null, "reflectance_percent": {"450 nm": 56, "550 nm": 59, "633 nm": 59, "650 nm": 59}, "permittivity_at_633_nm": {"ε1": 2.0, "ε2": 27}, "interband_ε2": {"0.5 eV": 40, "0.75 eV": 41, "1 eV": 39, "1.25 eV": 38, "1.5 eV": 38, "2 eV": 27, "3 eV": 18, "5 eV": 8.8}, "colour_CIELAB": {"L*": 81, "a*": -2, "b*": 2, "C*": 3}, "sunlight_absorbed_by_an_opaque_piece_percent": 41, "daylight_through_a_10_nm_film_percent": 16, "width_of_hyperbolic_range_eV": 0.0, "absorption_of_a_small_sphere_in_water_um2_per_um3": {"400 to 700 nm": 12, "700 to 1350 nm": 3.3}, "mean_interband_ε2_from_800_to_2500_nm": 39}, "structure": {"cell": {"a": 6.025, "b": 4.179, "c": 8.011, "beta": 109.69}, "sites": [["La", "2e", 0.2206, 0.25, 0.4265], ["La", "2e", 0.2204, 0.25, 0.934], ["Rh", "2e", 0.6794, 0.25, 0.2937], ["Ir", "2e", 0.6661, 0.25, 0.7913]], "relaxed_in": "r²SCAN", "starting_structure": "a calculated one from the Alexandria database"}, "ground_state": {"method": "r²SCAN", "program": "dft", "energy_above_hull_meV_per_atom": 41, "magnetic_order": "none"}, "notes_on_the_results": {"notes": ["The free electrons' plasma energy is 2.71 eV (3.2 along b, 2.5 at 4° from c and 2.3 nearly perpendicular to the bc plane). The plasmon is given for light polarised in the direction in which the crystal conducts best. That polarisation's ε₁ first rises through zero at 0.41 eV, but with an ε₂ of 71 that is too damped to count as a plasmon. The lowest zero that is sharp, or has little loss, is the plasmon at 10.73 eV.", "For light polarised in the direction in which the crystal conducts best, the ε₂ of the transitions between bands is already over 1 at 0.3 eV, the lowest energy that is looked at, so no onset is given. A clear window, in which it stays under 1 just above the plasmon, is looked for only where the plasmon lies under 5 eV.", "At 633 nm, by axis, ε is −8.7 + 29i along b, 1.8 + 27i along c and 13 + 26i perpendicular to the bc plane. Depending on the polarisation, the reflectance runs from 53 to 65%, a contrast of 12 points.", "The absorption of a small sphere of it in water has no strong, clear peak between 0.5 and 5 eV, but rises to 62 μm² per μm³ by 5 eV. The sphere's plasmon needs ε₁ near −3.5 and a small ε₂.", "From 1.47 eV to 2.79 eV, ε₁ is negative for one polarisation and positive for another, and that is the widest of several such stretches. But to count as hyperbolic it has to be larger in size than ε₂ in both, and no such range is 0.05 eV wide. Within that stretch it comes nearest at 1.96 eV, where ε is −8.6 + 29i along b and 13 + 26i perpendicular to the bc plane."]}, "run_times": {"this_property": ["r²SCAN single point with independent-particle optics (8 atoms, 324 k-points, 180 bands, k·p interpolation between the k-points): 3.6 min on 4 vCPUs (AMD EPYC)."]}}